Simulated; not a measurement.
{"formula": "SrNi2Al9", "space_group": "I4_1/amd", "property": "relaxed structure and formation energy", "method": {"name": "r²SCAN", "program": "dft", "known_error": "On alloys and other crystals with few anions or none in our tests, it missed measured formation enthalpies by 0.05 eV per atom and volumes by 1.5% on average. Its competing phases and elements may have used any of our builds. Put on one zero, their energies agreed within 0.13 meV per atom in nine of ten, but about one magnetic run in fifty ended in another state."}, "notes": ["A learned potential took the relaxation's first steps, and DFT finished it. No distortion of lower symmetry was looked for, except any that an order of spins or orbitals brings, so the crystal may be unstable against one.", "The hull is built from a list of measured and predicted phases of these elements, in the same method. Most of those were relaxed by a learned potential and then loosely by DFT, which in a few left the potential's cell as it was.", "In our tests the cohesive energies of 22 transition metals missed by 0.4 eV per atom on average, and a compound carries its elements' errors in proportion.", "The states at the Fermi level are averaged over about 0.1 eV.", "A label such as Al1 counts that element's sites, in the structure's order.", "The formation energy is relative to fcc Sr (ferromagnetic in r²SCAN, unlike the real metal; the moments lower that metal by about 8 meV per Sr atom), ferromagnetic fcc Ni and fcc Al."], "values": {"formation_energy_eV_per_atom": -0.34, "energy_above_hull_meV_per_atom": 44, "cohesive_energy_eV_per_atom": 3.96, "band_gap_eV": 0.0, "states_at_fermi_level_per_eV_per_atom": 0.35, "unenhanced_sommerfeld_coefficient_mJ_per_K2_per_mol_of_atoms": 0.83, "density_g_per_cm3": 3.79, "volume_Å3_per_atom": 16.34, "magnetic_order": "none", "dimensions_of_bonding": 3, "is_polar": false, "nearest_neighbours_Å": {"Ni–Al": 2.53, "Al–Al": 2.61, "Sr–Al": 3.32}, "neighbours": {"Sr": "18 Al (8 at 3.32, 2 at 3.48 and 8 at 3.49 Å)", "Ni": "10 Al (4 at 2.53, 4 at 2.57 and 2 at 2.79 Å)", "Al1": "8 Al at 2.79 Å, 4 Ni at 2.79 Å and 2 Sr at 3.48 Å", "Al2": "2 Ni at 2.53 and 2.57 Å, 8 Al at 2.61 to 2.88 Å and 2 Sr at 3.32 and 3.49 Å"}, "shortest_distances_of_other_pairs_Å": {"Sr–Ni": 3.72}, "lowest_mixture_of_other_formulas": [{"formula": "NiAl3", "space_group": "Pnma", "share_of_atoms": 0.444, "formation_energy_eV_per_atom": -0.412, "structure_is_from": "the Materials Project"}, {"formula": "SrAl4", "space_group": "I4/mmm", "share_of_atoms": 0.417, "formation_energy_eV_per_atom": -0.26, "structure_is_from": "the Materials Project"}, {"formula": "Ni2Al3", "space_group": "P-3m1", "share_of_atoms": 0.139, "formation_energy_eV_per_atom": -0.64, "structure_is_from": "the Materials Project"}], "energy_above_that_mixture_meV_per_atom": 40}, "structure": {"origin_choice": 2, "cell": {"a": 10.611, "c": 6.967}, "sites": [["Sr", "4a", 0, 0.75, 0.125], ["Ni", "8d", 0, 0, 0.5], ["Al", "4b", 0, 0.25, 0.375], ["Al", "32i", 0.1232, 0.0514, 0.1914]], "relaxed_in": "r²SCAN", "before_relaxation": {"source": "a calculated one from the Alexandria database", "space_group": "I4_1/amd", "origin_choice": 2, "cell": {"a": 10.607, "c": 7.15}, "sites": [["Sr", "4a", 0, 0.75, 0.125], ["Ni", "8d", 0, 0, 0.5], ["Al", "4b", 0, 0.25, 0.375], ["Al", "32i", 0.1234, 0.0503, 0.1915]]}}, "notes_on_the_results": {"notes": ["The crystal lies 44 meV per atom above another structure of this formula, one from the Materials Project in space group P6/mmm. That structure has a formation energy of −0.385 eV per atom and 17.5 Å³ per atom, and is listed with 12 atoms in its primitive cell. On its own mesh of k-points, that structure's gap is zero in r²SCAN. The Materials Project or the COD lists a sample in that space group.", "No lower state came from starting with parallel or opposed spins."]}, "run_times": {"relaxation_and_ground_state": ["The learned potential PET-OMat, first guess at the structure, which DFT may not use (24 atoms): 8 s on 4 vCPUs (Intel Xeon).", "r²SCAN single point, 2 runs (24 atoms): 37 s (96 k-points, light settings) and 38 s (32 k-points, spin-polarised) on 4 vCPUs (Intel Xeon).", "r²SCAN single point, 9 runs: from 6 s (24 atoms, 96 k-points, spin-polarised, light settings) to 35 s (48 atoms, 48 k-points, spin-polarised, light settings) on 16 vCPUs, summing to 2.5 min.", "r²SCAN relaxation (24 atoms, 96 k-points, 5 steps): 9 s on 16 vCPUs (AMD EPYC).", "r²SCAN single point with band energies (24 atoms, 108 k-points, bands at 81 k-points): 10 s on 16 vCPUs (AMD EPYC).", "Together these used 51 vCPU-minutes."]}}